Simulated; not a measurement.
{"material": "HfO2 with Mg on 3.12% of the cation sites and compensating vacancies on 1.56% of the O sites, as a (001) film at +3% biaxial strain", "series": ["Fluorite oxides with 1 Mg on cation sites and 1 anion vacancy, in a cell of 32 formula units, as a (001) film at +3% strain: the host changes", "HfO2 with 1 X on cation sites and 1 anion vacancy, in a cell of 32 formula units, as a (001) film at +3% strain: the element X changes", "HfO2 with 1 Mg on cation sites and 1 anion vacancy, in a cell of 32 formula units, as a (001) film: the strain changes"], "method": "Plane-wave PAW DFT in our DFT code, with static nuclei, in a neutral periodic cell of 32 formula units, Hf31MgO63. Structures were searched with the learned potential PET-MAD, which also proposed the steps, and relaxed on r²SCAN+rVV10's forces at the k-point (¼, ¼, ¼). Values in r²SCAN, PBEsol and LDA are each relaxed again in that functional, on its own lattice, and HSE06's are single points on the r²SCAN+rVV10 structures. Energies, gaps and charges are taken on four k-points that include Γ, after a search for lower electronic states, which also tries spin in the main method, and in the others if the gap is narrow. A gap is between the last filled and the first empty level there, a defect's included. The smooth cutoff is centred at 570 eV, or 510 eV in HSE06. The film is a bulk cell with no surfaces, whose plane is held at this strain from the same composition's stress-free polar phase (positive is tensile). It can stretch and shear out of that plane. The polar phase's long axis is a, its polar and spacer layers alternate along b, and its polar axis is c. Space groups are those of the pure oxides. The starting state was tested for a plateau by relaxing its atoms further, towards 0.001 eV/Å, and then its cell if they moved, and any fall of over 0.5 meV per formula unit was kept. The reversed states and any minimum on a route weren't tested so. The cations are in one fixed quasi-random arrangement. Coordinations are Hoppe's effective ones, with their weighted bond lengths. The dopants' and vacancies' sites aren't searched again in the reversed state, so it can differ in energy. Uniform reversal is a climbing elastic band on which the rows of anions along c are held in step, as is the ions' net shift along a and b. The atoms are otherwise free. A barrier is its top over the starting state. That top wasn't tested for a second unstable direction, so a lower way may lie beside it. The polarisation is half the charge that a reversal moves along c, by Berry phases. Those phases, and the images' and the reversed state's energies, are at (¼, ¼, ¼). The steepest slope is the field along c at which the band's own path would run downhill throughout. Nothing is relaxed in a field, so it only estimates the intrinsic coercive field. Real films switch by nuclei and moving walls, at lower fields. The free path holds no atoms, and its barrier depends on the cell's size. It was searched with PET-MAD, on which its way between the saddles rests. The other methods have only the saddle that is highest in the main one.", "known_errors": ["The checks against measurements give mean differences, for r²SCAN+rVV10 unless another method is named. Our marks were set beforehand. A value's is in brackets, and changes between compositions or stresses have to be within 50% of their size, with 80% going the right way.", "The polarisation by the tetragonal route, against spontaneous ones inferred from Y-doped HfO2 films: 12% off on 3 values (mark 20%). This met our marks.", "That polarisation, against √3 times the remanent one of (111) HfO2 films with Ce, Y or Zr: 2.1 times as large on 5 values (mark 20%); the changes are 46% off; 2 of 2 go the right way. This missed our marks. A remanent value counts only the part of a film that is polar and switches.", "The steepest slope of a uniform reversal's energy against its polarisation, on the route where it's least, against the coercive fields along c of (111) HfO2 films with Ce, Y or Zr: 7.7 times as large on 5 values (mark 50%). This missed our marks. Films switch by nuclei and moving walls.", "Barriers have no measured values. Other dopants weren't checked, nor the effects of vacancies or strain.", "VASP's r²SCAN+rVV10 differs by 4% on 22 barriers (of 74 meV per formula unit on average).", "In undoped crystals, on 24 barriers (of 106 meV per formula unit on average), the differences from the RPA are 5% for r²SCAN+rVV10, 7% for r²SCAN, 5% for PBEsol, 9% for LDA and 12% for HSE06.", "The free path is searched twice, the second time harder, and the lower sound one is kept. ", "Our DFT code warns that the Berry phases' mesh is coarse, but 2×2×4 k-points changed 15 polarisations by 0.3% at most.", "Another quasi-random arrangement of the dopants changed 48 uniform barriers by 11% on average, and 37 meV per formula unit at most."], "doubts": ["Some of these results are doubtful; see the notes after them."], "starting_state": {"r²SCAN+rVV10": {"a_b_c_A": [5.379, 5.166, 4.978], "angles_deg": [90.0, 89.6, 90.0], "volume_per_cation_site_A3": 34.59, "by_element": {"Mg": {"coordination": 5.0, "bond_A": 2.083, "bader_charge_e": 1.76}, "Hf": {"coordination": 6.4, "bond_A": 2.139, "bader_charge_e": 2.73}, "O": {"coordination": 3.3, "bond_A": 2.139, "bader_charge_e": -1.37}}, "mean_anion_shifts_from_fluorite_A": {"tetragonal_along_a": 0.387, "polar_along_c": 0.229, "antipolar_along_c": 0.258}, "mean_stress_in_the_plane_GPa": 11.3}, "gap_eV": {"r²SCAN+rVV10": 4.18, "HSE06": 5.38}}, "uniform_reversal": {"by the tetragonal structure": {"motion": "The threefold oxygens go back through their fluorite sites, and the same layers end polar.", "barrier_meV_per_formula_unit": null, "polarisation_uC_per_cm2": {"r²SCAN+rVV10": 37.9, "PBEsol": 38.6, "LDA": 43.3}, "reversed_state's_energy_meV_per_formula_unit": {"r²SCAN+rVV10": 8.8, "PBEsol": 7.9, "LDA": 8.0}, "no_field": "The r²SCAN+rVV10 band left this route.", "r²SCAN+rVV10": {"tetragonal_minimum": "none, so the band may pass by other structures", "note": "A structure on the way lies below both polar states, so they're only metastable against it.", "anions'_mean_travel_against_the_cations_A": 0.459, "effective_charge_of_an_anion_over_that_travel_e": -1.81, "images": {"charge_switched_uC_per_cm2": [0.0, 6.1, 12.1, 19.3, 27.0, 33.6, 39.4, 37.3, 35.0, 33.5, 33.3, 33.1, 32.0, 31.5, 32.9, 34.7, 35.0, 36.3, 38.6, 40.2, 40.5, 44.0, 48.7, 55.5, 63.4, 70.2, 75.9], "energy_meV_per_formula_unit": [0.0, 4.0, -0.3, -11.9, -31.2, -64.5, -73.2, -30.9, 12.5, 37.1, 41.7, 35.8, 28.8, 28.6, 35.0, 36.8, 38.9, 40.8, 28.5, -2.7, -41.1, -52.8, -26.8, -1.8, 9.2, 10.9, 8.8], "largest_force_left_eV_per_A": 0.07}}, "top": {"r²SCAN+rVV10": {"a_b_c_A": [5.379, 5.166, 5.017], "angles_deg": [90.5, 87.2, 90.0], "volume_per_cation_site_A3": 34.81, "by_element": {"Mg": {"coordination": 4.9, "bond_A": 2.019, "bader_charge_e": 1.76}, "Hf": {"coordination": 5.8, "bond_A": 2.102, "bader_charge_e": 2.73}, "O": {"coordination": 2.9, "bond_A": 2.102, "bader_charge_e": -1.37}}, "mean_anion_shifts_from_fluorite_A": {"tetragonal_along_a": 0.389, "polar_along_c": 0.028, "antipolar_along_c": 0.097}, "mean_stress_in_the_plane_GPa": 5.5}, "gap_eV": {"r²SCAN+rVV10": 4.58, "HSE06": 5.77}}}, "with the layers changing roles": {"motion": "The spacer layers turn polar as the polar ones turn into spacers. Halfway is the Pbcn structure, or the tetragonal one where the antipolar shift vanishes.", "barrier_meV_per_formula_unit": {"r²SCAN+rVV10": 8.5, "LDA": 14.2}, "polarisation_uC_per_cm2": {"r²SCAN+rVV10": 38.7, "LDA": 44.1}, "steepest_slope_as_a_field_there_and_back_MV_per_cm": {"r²SCAN+rVV10": [35.9, 32.0], "LDA": [40.6, 38.4]}, "reversed_state's_energy_meV_per_formula_unit": {"r²SCAN+rVV10": 8.0, "LDA": 10.7}, "antipolar_shift_near_halfway_A": {"r²SCAN+rVV10": 0.28, "LDA": 0.3}, "r²SCAN+rVV10": {"note": "A structure on the way lies below both polar states, so they're only metastable against it.", "anions'_mean_travel_against_the_cations_A": 0.466, "effective_charge_of_an_anion_over_that_travel_e": -1.82, "images": {"charge_switched_uC_per_cm2": [0.0, 3.7, 7.6, 16.0, 25.7, 33.2, 37.9, 40.2, 41.3, 45.7, 51.9, 59.0, 66.9, 73.1, 77.3], "energy_meV_per_formula_unit": [0.0, 2.6, 4.4, -6.5, -26.2, -60.9, -92.2, -104.1, -93.4, -64.1, -29.1, -6.3, 2.9, 8.5, 8.0], "largest_force_left_eV_per_A": 0.05}}, "top": {"r²SCAN+rVV10": {"a_b_c_A": [5.379, 5.166, 4.985], "angles_deg": [90.3, 88.3, 90.0], "volume_per_cation_site_A3": 34.61, "by_element": {"Mg": {"coordination": 4.9, "bond_A": 2.111, "bader_charge_e": 1.77}, "Hf": {"coordination": 6.3, "bond_A": 2.129, "bader_charge_e": 2.73}, "O": {"coordination": 3.2, "bond_A": 2.132, "bader_charge_e": -1.37}}, "mean_anion_shifts_from_fluorite_A": {"tetragonal_along_a": 0.398, "polar_along_c": -0.211, "antipolar_along_c": 0.267}, "mean_stress_in_the_plane_GPa": 9.6}, "gap_eV": {"r²SCAN+rVV10": 4.19, "HSE06": 5.37}}}, "across the cation planes": {"motion": "The threefold oxygens go on through a plane of cations, by the Pbcm structure. That moves charge the opposite way to the other two routes.", "barrier_meV_per_formula_unit": {"r²SCAN+rVV10": 169.3, "PBEsol": 168.6, "LDA": 152.2, "HSE06": 206.3}, "polarisation_uC_per_cm2": {"r²SCAN+rVV10": 72.8, "PBEsol": 72.2, "LDA": 69.3}, "steepest_slope_as_a_field_there_and_back_MV_per_cm": {"r²SCAN+rVV10": [16.5, 16.5], "PBEsol": [16.7, 16.5], "LDA": [16.1, 16.0]}, "reversed_state's_energy_meV_per_formula_unit": {"r²SCAN+rVV10": 0.0, "PBEsol": 0.0, "LDA": 0.0}, "r²SCAN+rVV10": {"anions'_mean_travel_against_the_cations_A": 0.767, "effective_charge_of_an_anion_over_that_travel_e": -2.08, "images": {"charge_switched_uC_per_cm2": [0.0, 8.6, 19.7, 34.8, 53.1, 72.8, 92.7, 111.0, 126.0, 137.1, 145.6], "energy_meV_per_formula_unit": [0.0, 9.1, 41.9, 95.3, 147.2, 169.2, 146.7, 94.6, 41.4, 8.8, 0.0], "largest_force_left_eV_per_A": 0.03}}, "top": {"r²SCAN+rVV10": {"a_b_c_A": [5.379, 5.166, 4.801], "volume_per_cation_site_A3": 33.35, "by_element": {"Mg": {"coordination": 5.0, "bond_A": 2.067, "bader_charge_e": 1.76}, "Hf": {"coordination": 6.4, "bond_A": 2.154, "bader_charge_e": 2.72}, "O": {"coordination": 3.2, "bond_A": 2.143, "bader_charge_e": -1.37}}, "mean_anion_shifts_from_fluorite_A": {"tetragonal_along_a": 0.355, "polar_along_c": 0.59, "antipolar_along_c": 0.59}, "mean_stress_in_the_plane_GPa": 13.6}, "gap_eV": {"r²SCAN+rVV10": 3.52, "HSE06": 4.7}}}}, "easiest_uniform_route": {"r²SCAN+rVV10": "with the layers changing roles", "LDA": "with the layers changing roles"}, "lowest_free_path_found": {"search": "PET-MAD relaxed 14 paths, towards 3 reversed states. The one that was kept, by its r²SCAN+rVV10 top, began as the route by the tetragonal structure, taken as a moving front. It has 1 high summit in PET-MAD, of which r²SCAN+rVV10 refined 1.", "barrier_meV_per_formula_unit": {"r²SCAN+rVV10": 9.8, "PBEsol": 8.3, "LDA": 12.3}, "note": "Its rows of oxygen are in step at its top, as at a saddle of uniform reversal, though a single atom can lead the motion there.", "PET-MAD": {"deepest_well_on_the_way_under_both_polar_states_meV_per_formula_unit": 116}, "r²SCAN+rVV10": {"barrier_eV_per_cell": 0.31, "rows_of_oxygen_at_the_top": {"under a fifth of the way": 0, "on their way": 0, "over four fifths of the way": 8}}, "top": {"r²SCAN+rVV10": {"a_b_c_A": [5.379, 5.166, 4.988], "angles_deg": [89.8, 88.5, 90.0], "volume_per_cation_site_A3": 34.64, "by_element": {"Mg": {"coordination": 5.4, "bond_A": 2.146, "bader_charge_e": 1.77}, "Hf": {"coordination": 6.3, "bond_A": 2.133, "bader_charge_e": 2.73}, "O": {"coordination": 3.2, "bond_A": 2.135, "bader_charge_e": -1.37}}, "mean_anion_shifts_from_fluorite_A": {"tetragonal_along_a": 0.388, "polar_along_c": -0.208, "antipolar_along_c": -0.249}, "mean_stress_in_the_plane_GPa": 10.3}, "gap_eV": {"r²SCAN+rVV10": 4.16, "HSE06": 5.32}}}, "changes": {"from": "HfO2 with Mg on 3.12% of the cation sites and compensating vacancies on 1.56% of the O sites, as a (001) film at 0% biaxial strain", "the barrier to uniform reversal with the layers changing roles, in meV per formula unit": {"r²SCAN+rVV10": -49.2, "LDA": -44.3, "methods_agree_on_the_sign": "yes among these, but the polar phase isn't kept in r²SCAN, and there is no value in PBEsol"}, "the barrier to uniform reversal across the cation planes, in meV per formula unit": {"r²SCAN+rVV10": 7.2, "PBEsol": 5.1, "LDA": -8.9, "HSE06": 17.6, "methods_agree_on_the_sign": "no among these, but the polar phase isn't kept in r²SCAN"}, "the barrier on the lowest free path found, in meV per formula unit": {"r²SCAN+rVV10": -23.7, "PBEsol": -22.5, "LDA": -20.9, "methods_agree_on_the_sign": "yes among these, but the polar phase isn't kept in r²SCAN", "note": "The other case's record lists a doubt on this. The two paths lead to different reversed states, by different routes, which the methods can rank differently. The two paths differ in kind, as only one has its rows in step at its top."}, "the polarisation that reverses by the tetragonal structure, in μC/cm²": {"r²SCAN+rVV10": -12.3, "PBEsol": -12.0, "LDA": -9.5, "methods_agree_on_the_sign": "yes among these, but the polar phase isn't kept in r²SCAN"}, "the polarisation that reverses across the cation planes, in μC/cm²": {"r²SCAN+rVV10": 6.0, "PBEsol": 5.7, "LDA": 3.0, "methods_agree_on_the_sign": "yes among these, but the polar phase isn't kept in r²SCAN"}}, "r²SCAN+rVV10_structure_at_the_top_with_the_layers_changing_roles": {"cell_A": [[10.759, 0.0, 0.0], [0.0, 10.331, 0.0], [0.298, -0.053, 9.965]], "fractional_positions": {"Mg": "0.0348 0.0068 0.0359", "Hf": "0.0153 0.9975 0.5337; 0.9799 0.2440 0.2675; 0.9837 0.2572 0.7845; 0.0110 0.4900 0.0377; 0.0191 0.4871 0.5240; 0.9836 0.7629 0.2774; 0.0033 0.7325 0.7562; 0.2313 0.9931 0.2782; 0.2236 0.0013 0.7784; 0.2630 0.2572 0.0342; 0.2697 0.2614 0.5276; 0.2332 0.5052 0.2700; 0.2312 0.4900 0.7852; 0.2623 0.7641 0.0291; 0.2621 0.7645 0.5325; 0.5207 0.9906 0.0291; 0.5114 0.9922 0.5323; 0.4837 0.2464 0.2734; 0.4806 0.2583 0.7797; 0.5115 0.4898 0.0356; 0.5177 0.4893 0.5299; 0.4799 0.7549 0.2808; 0.4778 0.7464 0.7711; 0.7329 0.9933 0.2790; 0.7294 0.0115 0.7681; 0.7632 0.2594 0.0350; 0.7699 0.2641 0.5305; 0.7344 0.5018 0.2806; 0.7351 0.4994 0.7847; 0.7604 0.7513 0.0381; 0.7634 0.7630 0.5376", "O": "0.1792 0.1027 0.1151; 0.0661 0.0966 0.3600; 0.1792 0.0979 0.6026; 0.0624 0.0934 0.8498; 0.1074 0.3632 0.1628; 0.1611 0.3815 0.4135; 0.1100 0.3607 0.6576; 0.1377 0.3551 0.9103; 0.1762 0.5952 0.0975; 0.0651 0.5991 0.3515; 0.1637 0.6124 0.6246; 0.0650 0.5826 0.8598; 0.1155 0.8570 0.1588; 0.1387 0.8638 0.4087; 0.1112 0.8660 0.6530; 0.1394 0.8572 0.9020; 0.4289 0.1545 0.0998; 0.3169 0.1546 0.3549; 0.4290 0.1576 0.6079; 0.3148 0.1564 0.8570; 0.3585 0.3884 0.1585; 0.4089 0.3772 0.4099; 0.3589 0.3950 0.6559; 0.3885 0.3927 0.9066; 0.4216 0.6504 0.1134; 0.3137 0.6575 0.3604; 0.4235 0.6539 0.6010; 0.3157 0.6529 0.8545; 0.3607 0.8930 0.1563; 0.3893 0.8891 0.4087; 0.3569 0.8918 0.6595; 0.4060 0.8771 0.9103; 0.6741 0.0988 0.1126; 0.5645 0.0902 0.3554; 0.6757 0.0988 0.5960; 0.5641 0.0983 0.8533; 0.6077 0.3611 0.1611; 0.6558 0.3731 0.4132; 0.6111 0.3630 0.6612; 0.6397 0.3671 0.9101; 0.6736 0.5933 0.1087; 0.5653 0.5964 0.3575; 0.6758 0.6027 0.6152; 0.5722 0.6044 0.8660; 0.6063 0.8550 0.1570; 0.6408 0.8620 0.4108; 0.6074 0.8647 0.6633; 0.6783 0.8874 0.9181; 0.9230 0.1586 0.1009; 0.8148 0.1539 0.3561; 0.9248 0.1562 0.6112; 0.8138 0.1615 0.8564; 0.8565 0.3923 0.1599; 0.9047 0.3787 0.4078; 0.8603 0.3976 0.6574; 0.8874 0.3933 0.9095; 0.9239 0.6521 0.1116; 0.8135 0.6598 0.3611; 0.9264 0.6533 0.5959; 0.8287 0.6693 0.8579; 0.8552 0.8852 0.1516; 0.8891 0.8923 0.4148; 0.8657 0.8875 0.6827"}}, "notes_on_the_results": {"doubts": ["In r²SCAN, the polar phase relaxed to a structure nearer to the monoclinic phase. It ended 0.08 Å rms from the pure monoclinic phase, with 0 atoms over 0.7 Å from its sites, and 9% of the way to the tetragonal phase.", "In r²SCAN+rVV10 the band by the tetragonal structure falls into another phase, and has its top between two forms of that, so its top (41.7 meV per formula unit) isn't counted as this route's barrier, and nor are the other methods'.", "In PBEsol, the reversed state of the route with the layers changing roles relaxed to a structure nearer to the monoclinic phase. It ended 0.08 Å rms from the pure monoclinic phase, with 0 atoms over 0.7 Å from its sites, and 6% of the way to the polar phase.", "In r²SCAN+rVV10 the band with the layers changing roles passes through a structure 104 meV per formula unit below both polar states. The barrier that is given counts from the start, and the climb out of that structure is larger.", "The structure found as the top of the route with the layers changing roles lies no higher than an end of its path in HSE06 (7.0 meV per formula unit), so it's no top there, and isn't given as a barrier.", "In PET-MAD the free path passes through a structure 116 meV per formula unit below both polar states. The barrier that is given counts from the start, and the climb out of that structure is larger.", "The structure found as the free path's top lies no higher than an end of its path in HSE06 (7.7 meV per formula unit), so it's no top there, and isn't given as a barrier."]}, "run_times": ["tighter r²SCAN+rVV10 relaxations of the phases in our DFT code, 5 runs (95 atoms): 55 to 152 s each on 8 vCPUs (AMD EPYC, Intel Xeon).", "one route's r²SCAN+rVV10 relaxations and elastic bands in our DFT code, with starts and steps from PET-MAD, 4 runs (95 atoms): 840 to 3,441 s each on 8 vCPUs (AMD EPYC, Intel Xeon).", "a search for paths with PET-MAD, and its r²SCAN+rVV10 saddles in our DFT code, 2 runs (95 atoms): 935 to 2,223 s each on 16 vCPUs (AMD EPYC, Intel Xeon).", "r²SCAN+rVV10 single points in our DFT code, with a search for lower electronic states and Bader charges (95 atoms): 2,357 s on 8 vCPUs (Intel Xeon).", "the phases, bands and saddle relaxed again in r²SCAN, in our DFT code, with steps from PET-MAD (95 atoms): 529 s on 8 vCPUs (AMD EPYC).", "tighter r²SCAN relaxations of the phases in our DFT code (95 atoms): 191 s on 8 vCPUs (AMD EPYC).", "r²SCAN single points in our DFT code, with a search for lower electronic states (95 atoms): 349 s on 8 vCPUs (AMD EPYC).", "the phases, bands and saddle relaxed again in PBEsol, in our DFT code, with steps from PET-MAD (95 atoms): 1,546 s on 8 vCPUs (AMD EPYC).", "tighter PBEsol relaxations of the phases in our DFT code (95 atoms): 550 s on 8 vCPUs (Intel Xeon).", "PBEsol single points in our DFT code, with a search for lower electronic states (95 atoms): 207 s on 8 vCPUs (AMD EPYC).", "the phases, bands and saddle relaxed again in LDA, in our DFT code, with steps from PET-MAD (95 atoms): 3,094 s on 8 vCPUs (Intel Xeon).", "tighter LDA relaxations of the phases in our DFT code (95 atoms): 158 s on 8 vCPUs (AMD EPYC).", "LDA single points in our DFT code, with a search for lower electronic states (95 atoms): 322 s on 8 vCPUs (Intel Xeon).", "HSE06 single points in our DFT code, with a search for lower electronic states (95 atoms): 4,288 s on 16 vCPUs (Intel Xeon).", "r²SCAN+rVV10 single points in our DFT code, with a search for lower electronic states and Berry phases (95 atoms): 3,867 s on 8 vCPUs (AMD EPYC).", "PBEsol single points in our DFT code, with a search for lower electronic states and Berry phases (95 atoms): 594 s on 8 vCPUs (AMD EPYC).", "LDA single points in our DFT code, with a search for lower electronic states and Berry phases (95 atoms): 787 s on 8 vCPUs (AMD EPYC).", "HSE06 single points in our DFT code, with a search for lower electronic states, 2 runs (95 atoms): 14 s each on one H100."]}